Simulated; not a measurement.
{"formula": "C6H9GdO9", "space_group": "P2_1", "property": "surface energy and band edges", "of": {"face": "(1 0 -1)", "termination": "half a plane of H, with O at 0.45 Å, 2 C (out of H2C2) at 1.09 Å, 2 H (out of H2C2) at 1.34 Å, 2 O at 1.89 Å, 2 H at 2.29 Å, half a plane of H at 2.49 Å and CO at 3.02 Å beneath it as cut"}, "method": {"name": "r²SCAN+rVV10 on a slab", "program": "dft"}, "notes": ["The cut isn't flat, but goes round some atoms.", "The remaining notes are on the crystal's structure and ground state.", "The gap in r²SCAN+rVV10 is typically 20 to 30% too narrow, by our tests.", "r²SCAN+rVV10 can choose the wrong magnetic order, or give one to a crystal that really has none."], "caution": "Some of these results are doubtful; see the notes after them.", "values": {"surface_energy_J_per_m2": null, "ionisation_energy_eV": null, "electron_affinity_eV": null}, "structure": {"cell": {"a": 8.016, "b": 7.887, "c": 8.386, "beta": 117.45}, "sites": [["Gd", "2a", 0.1587, 0, 0.3149], ["H", "2a", 0.1314, 0.8368, 0.6175], ["H", "2a", 0.1279, 0.7131, 0.966], ["H", "2a", 0.1407, 0.0147, 0.8169], ["H", "2a", 0.2733, 0.4923, 0.6189], ["H", "2a", 0.3495, 0.5571, 0.1739], ["H", "2a", 0.3562, 0.0944, 0.8407], ["H", "2a", 0.3568, 0.4269, 0.0057], ["H", "2a", 0.43, 0.6513, 0.7511], ["H", "2a", 0.4857, 0.8227, 0.3252], ["C", "2a", 0.1154, 0.2075, 0.6301], ["C", "2a", 0.1408, 0.3632, 0.0741], ["C", "2a", 0.2152, 0.0547, 0.7418], ["C", "2a", 0.2632, 0.4942, 0.046], ["C", "2a", 0.404, 0.636, 0.4902], ["C", "2a", 0.4087, 0.5511, 0.6535], ["O", "2a", 0.0364, 0.8775, 0.0197], ["O", "2a", 0.0559, 0.2013, 0.4613], ["O", "2a", 0.0986, 0.3338, 0.7111], ["O", "2a", 0.155, 0.6126, 0.9103], ["O", "2a", 0.2204, 0.249, 0.1876], ["O", "2a", 0.2291, 0.9217, 0.6355], ["O", "2a", 0.2564, 0.7135, 0.3878], ["O", "2a", 0.4408, 0.9329, 0.2667], ["O", "2a", 0.4523, 0.1278, 0.5355]], "relaxed_in": "r²SCAN+rVV10", "starting_structure": "a measured one from the Crystallography Open Database", "slab": {"atoms": 150, "thickness_A": 21.0, "surface_cell": {"a": 7.89, "b": 8.52, "gamma": 90.0}}}, "ground_state": {"method": "r²SCAN+rVV10", "program": "dft", "energy_above_hull_meV_per_atom": 134, "magnetic_order": "ferromagnetic", "kind_of_order_is_decided_in_this_method": false}, "notes_on_the_results": {"notes": ["More than 3.5 Å below the face, neighbouring atoms move 0.6 Å against each other as the slab relaxes, so it may no longer be a piece of this crystal. So its figures are unreliable, and none is given as a value.", "The cut breaks 3.0 Gd–O (2.37 Å) bonds per nm², besides 3.0 H···O (1.71 Å) hydrogen bonds, for the two new faces together.", "The slab is bare and stoichiometric. A learned potential (PET-OMat, with Tb for Gd) chose its cut and starting positions, from which r²SCAN+rVV10 relaxed it, with its middle held.", "The remaining notes are on the crystal's structure and ground state.", "The magnetic order is undecided, since the lowest states are too close to rank with confidence.", "The gap depends on the order: in r²SCAN+rVV10 and on the same k-points, another state, with opposed spins and no net moment, has a gap that is 0.06 eV wider."], "on_the_method": {"known_error": "None applies, since it gives no value."}}, "run_times": {"this_property": ["The learned potential PET-OMat, first guess at the structure, which DFT may not use (50 atoms): 21 s on 4 vCPUs (AMD EPYC).", "The learned potential PET-OMat, screening and relaxations of candidate slabs, 6 runs: from 7 s (at most 96 atoms) to 49 min (at most 200 atoms, 16 faces) on 16 vCPUs (AMD EPYC), summing to 80 min.", "r²SCAN+rVV10 relaxation in a fixed cell, 5 runs (6 k-points, spin-polarised, cell with vacuum): from 1.9 min (100 atoms, 14 steps) to 8.4 min (150 atoms, 14 steps) on 16 vCPUs, summing to 24 min.", "r²SCAN+rVV10 single point, 8 runs (spin-polarised): from 30 s (50 atoms, 36 k-points) to 2.7 min (150 atoms, 9 k-points, cell with vacuum) on 16 vCPUs, summing to 11 min.", "r²SCAN+rVV10 single point with band energies, 3 runs (spin-polarised): from 20 s (50 atoms, 20 k-points, bands at 1 k-point) to 8.3 min (150 atoms, 9 k-points, bands at 16 k-points, cell with vacuum) on 16 vCPUs (Intel Xeon), summing to 14 min.", "HSE06 single point with band energies (50 atoms, 20 k-points, bands at 1 k-point, spin-polarised): 1.8 min on 16 vCPUs (Intel Xeon).", "Together these used 35 vCPU-hours.", "These runs were for 3 cuts of its faces together."]}}